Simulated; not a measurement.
{"formula": "La6NiSn2", "space_group": "Fm-3m", "property": "electric field gradients and quadrupole couplings", "method": {"name": "r²SCAN", "program": "dft", "known_error": "In our tests on 74 crystals, 83 quadrupole couplings of various elements lay typically 10% from the measured ones, and within 25% four times in five, though small ones can be far off."}, "notes": ["The gradients are for atoms at rest. Vzz is the tensor's principal value of largest size. A coupling is the size of eQVzz/h, for the isotope's tabulated quadrupole moment Q (Stone, IAEA, INDC(NDS)-0833, 2021).", "Spin–orbit coupling is left out, which can move the gradients at and beside Sn. In our tests it moved some heavy elements' by next to nothing, and Bi's in Bi₂Se₃ by over half."], "caution": "The crystal's structure or ground state is in some doubt; see the notes after the results.", "values": {"sites": {"La": {"Vzz_1e21_V_per_m2": 11.6, "asymmetry": 0.0, "Vzz_axis": "along ⟨100⟩ (towards a neighbouring Ni)", "isotope": "139La", "quadrupole_coupling_size_MHz": 57.7, "highest_NQR_line_MHz": 12.4}, "Ni": {"Vzz_1e21_V_per_m2": 0.0}, "Sn": {"Vzz_1e21_V_per_m2": 0.0}}}, "structure": {"cell": {"a": 10.376}, "sites": [["La", "24e", 0.2564, 0, 0], ["Ni", "4a", 0, 0, 0], ["Sn", "8c", 0.25, 0.25, 0.25]], "relaxed_in": "r²SCAN", "starting_structure": "a calculated one from the Alexandria database"}, "ground_state": {"method": "r²SCAN", "program": "dft", "energy_above_hull_meV_per_atom": 60, "magnetic_order": "none"}, "notes_on_the_results": {"notes": ["Among the atoms of La, Vzz lies along 3 different directions.", "The remaining notes are on the crystal's structure and ground state.", "Another structure of this formula, one from Alexandria in space group P-62m, lies 33 meV per atom below the crystal."]}, "run_times": {"this_property": ["r²SCAN single point with electric field gradients, 2 runs (9 atoms): 32 s (9×9×9 k-mesh) and 47 s (11×11×11 k-mesh) on 4 vCPUs (Intel Xeon)."]}}